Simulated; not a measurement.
{"formula": "Ta3Fe5B2", "space_group": "P4/mbm", "property": "magnetic ground state among collinear orders", "method": {"name": "r²SCAN", "program": "dft", "known_error": "On metals of V to Ni other than oxides and halides in our tests, it told rightly whether a magnet has a net moment or is an antiferromagnet in 82 of 96, made strong magnets' net moments 14% too large on average, and gave moments to 13 of 22 that have no magnetic order. Its competing phases and elements may have used any of our builds. Put on one zero, their energies agreed within 0.13 meV per atom in nine of ten, but about one magnetic run in fifty ended in another state."}, "notes": ["The moments are spins alone, and a site's is that within a sphere whose radius is about 0.4 of its atom's shortest bond.", "A label such as Ta1 counts that element's sites, in the structure's order.", "The values with spin–orbit coupling rest on a further run, with no atom moved and the spins started along c. All the others leave it out.", "The polarisation is averaged over about 0.1 eV.", "Moments that are too large can reverse the polarisation's sign, as they do in iron.", "r²SCAN puts the magnetic metals Cr, Fe and Co too low in energy beside many of their compounds, so one that has been made can seem unstable, most of all where that element is among its competing phases.", "In our tests r²SCAN made most magnetic metals' net moments too large, a few by over half. A weak moment can be several times too large, and even a large one may not be real."], "caution": "Some of these results are doubtful; see the notes after them.", "structure": {"cell": {"a": 8.687, "c": 3.005}, "sites": [["Ta", "2a", 0, 0, 0], ["Ta", "4g", 0.1753, 0.6753, 0], ["Fe", "2c", 0, 0.5, 0.5], ["Fe", "8j", 0.0697, 0.222, 0.5], ["B", "4g", 0.3814, 0.8814, 0]], "relaxed_in": "r²SCAN", "starting_structure": "a calculated one from the Alexandria database"}, "values": {"magnetic_order": "ferrimagnetic", "kind_of_order_is_decided_in_this_method": false, "net_moment_μB_per_formula_unit": 0.37, "magnetisation_T": 0.038, "site_moments_μB": {"Ta1": [0.2, -0.2], "Fe1": 0.76, "Fe2": [0.79, -0.97]}, "spin_polarisation_at_fermi_level_percent": 9, "with_spin_orbit": {"sizes_of_spin_moments_μB": {"Ta": {"from": 0.01, "to": 0.2}, "Fe": {"from": 0.77, "to": 0.98}}, "net_spin_moment_μB_per_formula_unit": 0.4}, "without_it_on_the_same_k_points": {"sizes_of_spin_moments_μB": {"Ta": {"from": 0.01, "to": 0.2}, "Fe": {"from": 0.77, "to": 0.98}}, "net_spin_moment_μB_per_formula_unit": 0.4}, "list_of_orders": [{"order": "the ground state's order (spins opposed in half of the Fe1–Fe2 pairs at 2.49 Å, none of the Fe2–Fe2 pairs at 2.86 Å, none of the Fe1–Fe1 pairs at 3.01 Å and none at 6.14 Å)", "energy_meV_per_magnetic_atom": -35}, {"order": "spins opposed in half of the Fe1–Fe2 pairs at 2.49 Å, none of the Fe2–Fe2 pairs at 2.86 Å, none of the Fe1–Fe1 pairs at 3.01 Å and all at 6.14 Å", "energy_meV_per_magnetic_atom": -34}, {"order": "spins opposed in all of the Fe1–Fe2 pairs at 2.49 Å, none of the Fe2–Fe2 pairs at 2.86 Å, none of the Fe1–Fe1 pairs at 3.01 Å and none at 6.14 Å (0.6 to 1.1 μB on Fe)", "energy_meV_per_magnetic_atom": -24}, {"order": "parallel spins (0.3 μB on Fe)", "energy_meV_per_magnetic_atom": 0}]}, "ground_state": {"method": "r²SCAN", "program": "dft", "energy_above_hull_meV_per_atom": 120}, "notes_on_the_results": {"notes": ["By their coarse meshes of k-points, the list's energies can be several meV off.", "The magnetic order is undecided, since the lowest states are too close to rank with confidence. One of them has opposed spins and no net moment, and the values are for another. Spins are opposed in half of the Fe1–Fe2 pairs at 2.49 Å and in all of the Fe2–Fe2 pairs at 2.56 Å.", "This is the lowest state found from 94 collinear starts. The list's distances and energies, per Fe, are from rougher runs with fewer k-points, on one structure close to the final one. With the two compared states relaxed and with the full k-points, this state lies 31 meV per Fe below parallel spins. The list leaves out further states, from −1.3 up."]}}